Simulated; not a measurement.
{"formula": "NH4Be2(BO3)F2", "space_group": "R3", "property": "spin–orbit splittings at the band edges", "method": {"name": "r²SCAN with spin–orbit coupling", "program": "dft", "known_error": "In our tests on 11 semiconductors with no atom heavier than tellurium, r²SCAN's split-off energies were typically 5% under the measured ones (in Carrier and Wei, arXiv:cond-mat/0403409), while its gaps are usually too narrow, and its spin splittings have had only one test against measurement (Sakano et al., arXiv:1205.3005)."}, "notes": ["The bands, and so the gap, were made self-consistent with spin–orbit coupling, with no atom moved.", "Coordinates of k are in the reciprocal axes of the conventional cell.", "The remaining notes are on the crystal's structure and ground state.", "The gap in r²SCAN+rVV10 is typically 20 to 30% too narrow, by our tests."], "structure": {"cell": {"a": 4.439, "c": 18.847}, "sites": [["N", "3a", 0, 0, 0], ["H", "3a", 0, 0, 0.0538], ["H", "9b", 0.08, 0.5424, 0.6493], ["Be", "3a", 0, 0, 0.1939], ["Be", "3a", 0, 0, 0.8011], ["B", "3a", 0, 0, 0.4986], ["O", "9b", 0.025, 0.6679, 0.1653], ["F", "3a", 0, 0, 0.2762], ["F", "3a", 0, 0, 0.7213]], "relaxed_in": "r²SCAN+rVV10", "starting_structure": "a calculated one from the Open Quantum Materials Database"}, "values": {"r²SCAN_gap_without_the_coupling_eV": 6.78, "r²SCAN_gap_with_the_coupling_eV": 6.77, "valence_top_at": "near k = (0, 0, 0.88)", "conduction_bottom_at": "Γ", "valence_spin_splitting_meV": 13, "conduction_spin_splitting_meV": 0, "conduction_spin_splitting_coefficient_α_eV_Å": "under 0.05"}, "measured": ["Measured on NH4Be2BO3F2 (R32): optical gap 8.12 eV (UV absorption edge)."], "ground_state": {"method": "r²SCAN+rVV10", "program": "dft", "energy_above_hull_meV_per_atom": 0, "magnetic_order": "none"}, "notes_on_the_results": {"notes": ["Without the coupling, neither edge is a threefold level that lies clear of the other bands, so no split-off energy is given.", "Spins at the valence edge: the band's two branches lie 13 meV apart, with their spins along [0 0 1]. The edge is a valley away from the k-points at which time reversal makes them meet, so it has no linear coefficient. Of such points the band comes nearest to the edge at the zone-boundary point k = (0, 0, 1.5), 12 meV lower, near which its branches part by 2αk, with α of 0.09 eV Å along [0 0 1] and next to nothing across it.", "Spins at the conduction edge: the band's two branches lie within 1 meV of each other. Near Γ they have no splitting that is linear in k, or one with a coefficient under 0.05 eV Å."]}, "run_times": {"this_property": ["r²SCAN single point, 2 runs (13 atoms): 3 s (81 k-points) and 11 s (392 k-points) on 4 vCPUs (AMD EPYC).", "r²SCAN single point with band energies, 2 runs (13 atoms, 81 k-points): 8 s (bands at 10 k-points) and 10 s (bands at 98 k-points) on 4 vCPUs (AMD EPYC).", "r²SCAN+SOC single point with band energies (13 atoms, 81 k-points, with a search for the band edges over many further k-points): 14 s on 16 vCPUs (AMD EPYC).", "Together these used 5.9 vCPU-minutes."]}}